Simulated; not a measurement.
{"material": "amorphous Nd₂O₃ on 3C-SiC", "family": "amorphous insulators on silicon, germanium and other cubic channels", "design": {"channel": "3C-SiC", "host": "Nd", "guest": null, "share": 0.4, "nitrogen": 0}, "what": "one periodic stack of amorphous Nd₂O₃ and 3C-SiC(001), with two interfaces", "formula": "Nd30C60O65Si70", "method": "A stack is periodic, with two abrupt interfaces on 3C-SiC(001), and has no native oxide, interlayer, hydrogen or fixed charge. Both of the channel's faces end in Si. The insulator has just enough extra anions to take the electrons of the faces' cut bonds. The insulator was melted and quenched between the faces by the learned potential PET-MAD, with every mass set to 25 u, under restraints that keep the channel whole, its back bonds free of anions, the anions apart and the film unpolarised. Then r²SCAN relaxed it for up to about eight steps at one k-point, with the channel's inner planes held, and lined up the two sides by the potentials at their atoms. The insulator's edges are medians over 6 cells of the glass alone, which PET-MAD quenched and r²SCAN relaxed. They are from PBE0 with 1/ε∞ of exact exchange, in one snapshot of PET-MAD's zero-point and 300 K vibrations. The channel's edges are HSE06's at r²SCAN's lattice, with the valence edge raised as spin–orbit coupling raises r²SCAN's. The code is our DFT code, but for the channel's lattice and spin–orbit shift and the glass's ε∞, which are VASP's.", "check_against_measurements": {"summary": "This method failed its check, against internal photoemission from one group on 12 channels and photoemission from seven groups on silicon. Between channels, a change in the insulator's conduction edge over the channel's valence edge was 0.68 eV off (root mean square), where 0.5 was allowed and predicting no change gives 0.70. A change of insulator was 0.69 eV off for electrons, against 0.64, and 0.87 for holes, against 0.92. Without silica, both were about twice as far off as predicting no change. Against internal photoemission, the conduction edges of insulators other than silica lay 0.5 eV too low on silicon, on average, and 0.5 eV too high on germanium. Barriers for holes were 0.7 eV too high on average, and Al₂O₃'s and HfO₂'s on silicon 0.9 to 2.3 eV too high. Nine of the alloy channels weren't compared, SiGe among them. The channel's gap, which the barrier for electrons subtracts, is unchecked, as are the density, the permittivity and the bonds.", "properties": {}}, "known_limit": "Where our DFT code holds a lanthanide's 4f shell in the core, it uses pslibrary's PAW files with an added f projector. That projector was set by agreement with VASP, so a repeat in VASP isn't wholly independent.", "caveats": ["The potential feels no long-range field, and it sets where the ions near the interface end up, and so the interface's dipole. Melting eight pairs again in r²SCAN moved their mean barriers by up to 0.7 eV, and the standard errors leave that out.", "A stack has a gap if r²SCAN gives it over 0.3 eV at its one k-point. The others are averaged in, and the mean is unsound if they are the majority.", "The learned potential treated Nd as La. DFT has Nd with its 4f shell in the core, so the edges leave out any 4f levels.", "By our own rule, a cell is partly crystallised if its cations' strongest Bragg peak is over half a perfect crystal's. Glassy ones have 0.15 to 0.4 of it, and some lie between.", "The hybrid's gaps of these glasses can miss those of real films by about 2 eV either way. Silica's is 9.9 eV against a measured 8.9 (Afanas'ev and Stesmans, 2000)."], "caution": "Some of these results are doubtful; see the notes after them.", "this_stack": {"electron_barrier_ev": 2.276, "hole_barrier_ev": 0.455, "r2scan_gap_at_one_k_point_ev": 2.032}, "mean_of_all_stacks": {"electron_barrier_ev": 2.502, "hole_barrier_ev": 0.229, "percent_with_a_gap": 100.0}, "partly_crystallised": false, "strongest_bragg_peak_of_the_cations": 0.408, "mean_atom_of_the_channel_faces": {"bonds_to_insulator_anions": 2.0, "bonds_to_insulator_cations": 0.0, "bonds_along_the_face": 0.0, "share_with_under_four_bonds": 0.0}, "largest_force_left_ev_angstrom": 0.135, "quench_ps": 13.8, "structure_from_learned_potential": {"lattice_angstrom": [[8.708, 4.354, 0.0], [-4.354, 8.708, 0.0], [0.0, 0.0, 32.198]], "sites_fractional": [["Si", 0.997, 0.9984, 0.405], ["Si", 0.2817, 0.0933, 0.4029], ["Si", 0.2081, 0.4046, 0.4019], ["Si", 0.4852, 0.4966, 0.4009], ["Si", 0.4201, 0.8067, 0.4013], ["Si", 0.7037, 0.9015, 0.4052], ["Si", 0.5627, 0.1974, 0.4123], ["Si", 0.9273, 0.3051, 0.4158], ["Si", 0.7715, 0.5875, 0.4108], ["Si", 0.1302, 0.7138, 0.4088], ["C", 0.247, 0.2493, 0.3706], ["C", 0.3498, 0.9503, 0.3702], ["C", 0.4518, 0.6514, 0.3693], ["C", 0.5409, 0.3431, 0.3725], ["C", 0.6466, 0.0559, 0.3758], ["C", 0.7507, 0.7454, 0.3745], ["C", 0.8477, 0.4453, 0.3778], ["C", 0.9489, 0.1544, 0.3753], ["C", 0.0539, 0.8487, 0.3733], ["C", 0.1532, 0.5584, 0.3727], ["Si", 0.0956, 0.2004, 0.3379], ["Si", 0.1999, 0.899, 0.337], ["Si", 0.2998, 0.6024, 0.3366], ["Si", 0.3973, 0.2973, 0.3368], ["Si", 0.5015, 0.0028, 0.3379], ["Si", 0.6035, 0.6994, 0.3372], ["Si", 0.6995, 0.3951, 0.3401], ["Si", 0.7981, 0.105, 0.3402], ["Si", 0.9016, 0.7965, 0.3392], ["Si", 0.9971, 0.5021, 0.3402], ["C", 0.15, 0.05, 0.3043], ["C", 0.45, 0.15, 0.3043], ["C", 0.35, 0.45, 0.3043], ["C", 0.65, 0.55, 0.3043], ["C", 0.55, 0.85, 0.3043], ["C", 0.85, 0.95, 0.3043], ["C", 0.75, 0.25, 0.3043], ["C", 0.05, 0.35, 0.3043], ["C", 0.95, 0.65, 0.3043], ["C", 0.25, 0.75, 0.3043], ["Si", 0.0, 0.0, 0.2705], ["Si", 0.3, 0.1, 0.2705], ["Si", 0.2, 0.4, 0.2705], ["Si", 0.5, 0.5, 0.2705], ["Si", 0.4, 0.8, 0.2705], ["Si", 0.7, 0.9, 0.2705], ["Si", 0.6, 0.2, 0.2705], ["Si", 0.9, 0.3, 0.2705], ["Si", 0.8, 0.6, 0.2705], ["Si", 0.1, 0.7, 0.2705], ["C", 0.25, 0.25, 0.2367], ["C", 0.35, 0.95, 0.2367], ["C", 0.45, 0.65, 0.2367], ["C", 0.55, 0.35, 0.2367], ["C", 0.65, 0.05, 0.2367], ["C", 0.75, 0.75, 0.2367], ["C", 0.85, 0.45, 0.2367], ["C", 0.95, 0.15, 0.2367], ["C", 0.05, 0.85, 0.2367], ["C", 0.15, 0.55, 0.2367], ["Si", 0.1, 0.2, 0.2028], ["Si", 0.2, 0.9, 0.2028], ["Si", 0.3, 0.6, 0.2028], ["Si", 0.4, 0.3, 0.2028], ["Si", 0.5, 1.0, 0.2028], ["Si", 0.6, 0.7, 0.2028], ["Si", 0.7, 0.4, 0.2028], ["Si", 0.8, 0.1, 0.2028], ["Si", 0.9, 0.8, 0.2028], ["Si", 1.0, 0.5, 0.2028], ["C", 0.15, 0.05, 0.169], ["C", 0.45, 0.15, 0.169], ["C", 0.35, 0.45, 0.169], ["C", 0.65, 0.55, 0.169], ["C", 0.55, 0.85, 0.169], ["C", 0.85, 0.95, 0.169], ["C", 0.75, 0.25, 0.169], ["C", 0.05, 0.35, 0.169], ["C", 0.95, 0.65, 0.169], ["C", 0.25, 0.75, 0.169], ["Si", 0.0, 0.0, 0.1352], ["Si", 0.3, 0.1, 0.1352], ["Si", 0.2, 0.4, 0.1352], ["Si", 0.5, 0.5, 0.1352], ["Si", 0.4, 0.8, 0.1352], ["Si", 0.7, 0.9, 0.1352], ["Si", 0.6, 0.2, 0.1352], ["Si", 0.9, 0.3, 0.1352], ["Si", 0.8, 0.6, 0.1352], ["Si", 0.1, 0.7, 0.1352], ["C", 0.25, 0.25, 0.1014], ["C", 0.35, 0.95, 0.1014], ["C", 0.45, 0.65, 0.1014], ["C", 0.55, 0.35, 0.1014], ["C", 0.65, 0.05, 0.1014], ["C", 0.75, 0.75, 0.1014], ["C", 0.85, 0.45, 0.1014], ["C", 0.95, 0.15, 0.1014], ["C", 0.05, 0.85, 0.1014], ["C", 0.15, 0.55, 0.1014], ["Si", 0.0973, 0.2027, 0.0685], ["Si", 0.1999, 0.9001, 0.0693], ["Si", 0.3034, 0.6026, 0.0664], ["Si", 0.4008, 0.3054, 0.0685], ["Si", 0.4973, 0.0005, 0.07], ["Si", 0.5976, 0.6978, 0.0656], ["Si", 0.7044, 0.4015, 0.0656], ["Si", 0.8024, 0.0994, 0.0695], ["Si", 0.9001, 0.7971, 0.0689], ["Si", 0.9964, 0.4991, 0.0665], ["C", 0.1494, 0.051, 0.0365], ["C", 0.4488, 0.1514, 0.0373], ["C", 0.3571, 0.4533, 0.0304], ["C", 0.656, 0.5498, 0.0267], ["C", 0.5396, 0.855, 0.0342], ["C", 0.85, 0.9482, 0.0366], ["C", 0.7577, 0.2442, 0.0341], ["C", 0.0459, 0.3476, 0.0313], ["C", 0.948, 0.6518, 0.0326], ["C", 0.2487, 0.7558, 0.0335], ["Si", 0.0044, 0.9868, 0.005], ["Si", 0.2952, 0.1172, 0.0059], ["Si", 0.2, 0.4041, 0.0016], ["Si", 0.5151, 0.4753, 0.9918], ["Si", 0.3844, 0.8318, 0.9986], ["Si", 0.6923, 0.9116, 0.0063], ["Si", 0.6042, 0.1855, 0.0066], ["Si", 0.9038, 0.2705, 0.9951], ["Si", 0.804, 0.6316, 0.9927], ["Si", 0.1008, 0.6981, 0.0014], ["Nd", 0.5877, 0.2895, 0.7436], ["Nd", 0.2721, 0.6279, 0.4988], ["O", 0.5833, 0.8985, 0.5995], ["O", 0.4289, 0.4831, 0.7375], ["O", 0.0687, 0.6978, 0.4542], ["Nd", 0.3562, 0.3092, 0.5709], ["Nd", 0.8921, 0.7713, 0.5036], ["O", 0.5569, 0.3117, 0.9778], ["O", 0.3763, 0.7904, 0.5392], ["O", 0.1507, 0.5501, 0.9759], ["Nd", 0.6968, 0.2988, 0.6189], ["O", 0.1359, 0.2734, 0.864], ["O", 0.9311, 0.6922, 0.8604], ["O", 0.5812, 0.2217, 0.5565], ["Nd", 0.1171, 0.8009, 0.8193], ["O", 0.0287, 0.7975, 0.6251], ["O", 0.8771, 0.3639, 0.6641], ["Nd", 0.5538, 0.6535, 0.5838], ["O", 0.8529, 0.9426, 0.431], ["O", 0.9666, 0.7169, 0.7601], ["O", 0.7347, 0.784, 0.977], ["Nd", 0.6432, 0.3261, 0.9018], ["O", 0.5167, 0.5214, 0.9439], ["Nd", 0.1807, 0.8795, 0.5755], ["O", 0.0291, 0.9782, 0.8754], ["O", 0.8343, 0.5929, 0.4563], ["O", 0.736, 0.0893, 0.8774], ["O", 0.763, 0.6442, 0.6234], ["O", 0.8376, 0.3801, 0.562], ["Nd", 0.9466, 0.4746, 0.725], ["O", 0.5388, 0.4895, 0.8533], ["Nd", 0.9738, 0.5483, 0.6061], ["O", 0.1084, 0.2933, 0.7235], ["Nd", 0.5529, 0.0089, 0.8334], ["O", 0.2473, 0.2546, 0.977], ["O", 0.0925, 0.5753, 0.678], ["O", 0.6126, 0.5438, 0.4298], ["O", 0.0506, 0.8467, 0.9771], ["O", 0.2328, 0.0349, 0.682], ["Nd", 0.7365, 0.6061, 0.8212], ["O", 0.7082, 0.6488, 0.5325], ["O", 0.3311, 0.9062, 0.86], ["O", 0.346, 0.4565, 0.4292], ["O", 0.4105, 0.1873, 0.786], ["Nd", 0.9157, 0.1652, 0.8357], ["O", 0.4134, 0.1319, 0.4314], ["Nd", 0.1249, 0.8045, 0.6945], ["O", 0.8649, 0.1121, 0.608], ["O", 0.5548, 0.1998, 0.6771], ["O", 0.2896, 0.7587, 0.4295], ["O", 0.8595, 0.3435, 0.9532], ["Nd", 0.0147, 0.4919, 0.8968], ["Nd", 0.3079, 0.4719, 0.6726], ["Nd", 0.4521, 0.996, 0.6536], ["O", 0.277, 0.8452, 0.7584], ["O", 0.6503, 0.0493, 0.9789], ["O", 0.4753, 0.4407, 0.619], ["O", 0.1728, 0.3586, 0.6186], ["Nd", 0.8363, 0.8623, 0.9046], ["Nd", 0.8118, 0.9238, 0.7493], ["O", 0.0277, 0.0136, 0.7883], ["O", 0.6344, 0.8798, 0.6962], ["O", 0.752, 0.967, 0.5217], ["O", 0.7207, 0.1169, 0.7866], ["Nd", 0.3376, 0.3736, 0.8315], ["O", 0.0815, 0.3639, 0.4315], ["Nd", 0.8011, 0.8841, 0.6348], ["Nd", 0.8932, 0.147, 0.53], ["O", 0.6169, 0.2516, 0.4555], ["Nd", 0.4311, 0.6854, 0.8909], ["O", 0.4377, 0.4892, 0.529], ["O", 0.3376, 0.9868, 0.9766], ["O", 0.0926, 0.6561, 0.5461], ["O", 0.3941, 0.7441, 0.9583], ["Nd", 0.0411, 0.1832, 0.6552], ["Nd", 0.5302, 0.9964, 0.5345], ["O", 0.4386, 0.2058, 0.8767], ["O", 0.632, 0.8026, 0.7871], ["Nd", 0.2342, 0.0788, 0.8981], ["O", 0.873, 0.2661, 0.4613], ["O", 0.8346, 0.3975, 0.8608], ["O", 0.9406, 0.9787, 0.6915], ["O", 0.3545, 0.7271, 0.6705], ["O", 0.6393, 0.7966, 0.8737], ["O", 0.558, 0.852, 0.4302], ["O", 0.2255, 0.5824, 0.8584], ["Nd", 0.4794, 0.728, 0.7347], ["Nd", 0.6845, 0.4298, 0.5015], ["O", 0.0415, 0.9668, 0.5291], ["O", 0.8733, 0.6071, 0.948], ["O", 0.3383, 0.0689, 0.588], ["O", 0.9617, 0.1175, 0.9763], ["O", 0.7438, 0.4573, 0.764], ["Nd", 0.2169, 0.0979, 0.7517], ["O", 0.1418, 0.0452, 0.4296]]}, "structure_after_r2scan": {"lattice_angstrom": [[8.708, 4.354, 0.0], [-4.354, 8.708, 0.0], [0.0, 0.0, 32.198]], "sites_fractional": [["Si", 0.9993, 0.9978, 0.4048], ["Si", 0.2855, 0.094, 0.4026], ["Si", 0.2086, 0.4041, 0.4017], ["Si", 0.487, 0.4963, 0.4013], ["Si", 0.4206, 0.8057, 0.4014], ["Si", 0.7051, 0.9014, 0.4049], ["Si", 0.5664, 0.1995, 0.4113], ["Si", 0.9266, 0.3021, 0.4172], ["Si", 0.7734, 0.5866, 0.4112], ["Si", 0.132, 0.7119, 0.4097], ["C", 0.2483, 0.2493, 0.3702], ["C", 0.3508, 0.9496, 0.37], ["C", 0.4524, 0.6509, 0.3691], ["C", 0.5412, 0.3444, 0.3716], ["C", 0.6478, 0.0557, 0.3751], ["C", 0.7516, 0.7448, 0.3742], ["C", 0.8477, 0.444, 0.3779], ["C", 0.9495, 0.1536, 0.3753], ["C", 0.0554, 0.847, 0.3734], ["C", 0.154, 0.558, 0.3726], ["Si", 0.0959, 0.2006, 0.3385], ["Si", 0.2005, 0.8986, 0.3376], ["Si", 0.3002, 0.6026, 0.337], ["Si", 0.3979, 0.2977, 0.3369], ["Si", 0.5022, 0.0028, 0.3382], ["Si", 0.6041, 0.699, 0.3376], ["Si", 0.6999, 0.3955, 0.3405], ["Si", 0.799, 0.1047, 0.3405], ["Si", 0.9022, 0.7961, 0.3397], ["Si", 0.9971, 0.5015, 0.3409], ["C", 0.15, 0.05, 0.3043], ["C", 0.45, 0.15, 0.3043], ["C", 0.35, 0.45, 0.3043], ["C", 0.65, 0.55, 0.3043], ["C", 0.55, 0.85, 0.3043], ["C", 0.85, 0.95, 0.3043], ["C", 0.75, 0.25, 0.3043], ["C", 0.05, 0.35, 0.3043], ["C", 0.95, 0.65, 0.3043], ["C", 0.25, 0.75, 0.3043], ["Si", 0.0, 0.0, 0.2705], ["Si", 0.3, 0.1, 0.2705], ["Si", 0.2, 0.4, 0.2705], ["Si", 0.5, 0.5, 0.2705], ["Si", 0.4, 0.8, 0.2705], ["Si", 0.7, 0.9, 0.2705], ["Si", 0.6, 0.2, 0.2705], ["Si", 0.9, 0.3, 0.2705], ["Si", 0.8, 0.6, 0.2705], ["Si", 0.1, 0.7, 0.2705], ["C", 0.25, 0.25, 0.2367], ["C", 0.35, 0.95, 0.2367], ["C", 0.45, 0.65, 0.2367], ["C", 0.55, 0.35, 0.2367], ["C", 0.65, 0.05, 0.2367], ["C", 0.75, 0.75, 0.2367], ["C", 0.85, 0.45, 0.2367], ["C", 0.95, 0.15, 0.2367], ["C", 0.05, 0.85, 0.2367], ["C", 0.15, 0.55, 0.2367], ["Si", 0.1, 0.2, 0.2028], ["Si", 0.2, 0.9, 0.2028], ["Si", 0.3, 0.6, 0.2028], ["Si", 0.4, 0.3, 0.2028], ["Si", 0.5, 1.0, 0.2028], ["Si", 0.6, 0.7, 0.2028], ["Si", 0.7, 0.4, 0.2028], ["Si", 0.8, 0.1, 0.2028], ["Si", 0.9, 0.8, 0.2028], ["Si", 1.0, 0.5, 0.2028], ["C", 0.15, 0.05, 0.169], ["C", 0.45, 0.15, 0.169], ["C", 0.35, 0.45, 0.169], ["C", 0.65, 0.55, 0.169], ["C", 0.55, 0.85, 0.169], ["C", 0.85, 0.95, 0.169], ["C", 0.75, 0.25, 0.169], ["C", 0.05, 0.35, 0.169], ["C", 0.95, 0.65, 0.169], ["C", 0.25, 0.75, 0.169], ["Si", 0.0, 0.0, 0.1352], ["Si", 0.3, 0.1, 0.1352], ["Si", 0.2, 0.4, 0.1352], ["Si", 0.5, 0.5, 0.1352], ["Si", 0.4, 0.8, 0.1352], ["Si", 0.7, 0.9, 0.1352], ["Si", 0.6, 0.2, 0.1352], ["Si", 0.9, 0.3, 0.1352], ["Si", 0.8, 0.6, 0.1352], ["Si", 0.1, 0.7, 0.1352], ["C", 0.25, 0.25, 0.1014], ["C", 0.35, 0.95, 0.1014], ["C", 0.45, 0.65, 0.1014], ["C", 0.55, 0.35, 0.1014], ["C", 0.65, 0.05, 0.1014], ["C", 0.75, 0.75, 0.1014], ["C", 0.85, 0.45, 0.1014], ["C", 0.95, 0.15, 0.1014], ["C", 0.05, 0.85, 0.1014], ["C", 0.15, 0.55, 0.1014], ["Si", 0.097, 0.2023, 0.0681], ["Si", 0.2009, 0.8998, 0.0683], ["Si", 0.3038, 0.6029, 0.0659], ["Si", 0.4009, 0.3048, 0.0684], ["Si", 0.4967, 0.9994, 0.0685], ["Si", 0.5978, 0.698, 0.0645], ["Si", 0.7048, 0.401, 0.0654], ["Si", 0.8021, 0.0992, 0.0689], ["Si", 0.8996, 0.7973, 0.0682], ["Si", 0.9963, 0.4994, 0.0661], ["C", 0.1493, 0.0513, 0.036], ["C", 0.4485, 0.1528, 0.0366], ["C", 0.357, 0.4521, 0.0314], ["C", 0.6579, 0.5485, 0.0269], ["C", 0.5385, 0.8537, 0.0313], ["C", 0.8491, 0.9479, 0.0357], ["C", 0.7564, 0.2442, 0.0337], ["C", 0.0453, 0.348, 0.0313], ["C", 0.9484, 0.6519, 0.032], ["C", 0.2504, 0.7554, 0.0316], ["Si", 0.004, 0.9873, 0.0041], ["Si", 0.2937, 0.1213, 0.005], ["Si", 0.2001, 0.4049, 0.0017], ["Si", 0.5142, 0.475, 0.9933], ["Si", 0.3801, 0.8323, 0.9935], ["Si", 0.6934, 0.9117, 0.0039], ["Si", 0.6029, 0.1883, 0.0053], ["Si", 0.9035, 0.2703, 0.9947], ["Si", 0.8066, 0.6291, 0.9914], ["Si", 0.1006, 0.6976, 0.0002], ["Nd", 0.5887, 0.2793, 0.7418], ["Nd", 0.2785, 0.6244, 0.5005], ["O", 0.5979, 0.8855, 0.6012], ["O", 0.4596, 0.4801, 0.7271], ["O", 0.0724, 0.6956, 0.4551], ["Nd", 0.3801, 0.2993, 0.5722], ["Nd", 0.9009, 0.7634, 0.5052], ["O", 0.5589, 0.3147, 0.9753], ["O", 0.3832, 0.7847, 0.539], ["O", 0.1504, 0.5483, 0.9755], ["Nd", 0.7139, 0.2907, 0.6191], ["O", 0.1458, 0.2189, 0.8669], ["O", 0.9337, 0.6482, 0.8565], ["O", 0.6013, 0.2081, 0.5556], ["Nd", 0.1236, 0.7799, 0.8142], ["O", 0.0398, 0.7922, 0.624], ["O", 0.8952, 0.3624, 0.6605], ["Nd", 0.5709, 0.6473, 0.5842], ["O", 0.8548, 0.9415, 0.4296], ["O", 0.9885, 0.7026, 0.7542], ["O", 0.7395, 0.7834, 0.9748], ["Nd", 0.6617, 0.2737, 0.9007], ["O", 0.5015, 0.542, 0.9491], ["Nd", 0.1861, 0.8742, 0.5742], ["O", 0.0399, 0.9282, 0.8739], ["O", 0.8385, 0.5913, 0.4561], ["O", 0.7506, 0.0479, 0.8804], ["O", 0.7774, 0.6417, 0.6224], ["O", 0.8453, 0.3729, 0.5611], ["Nd", 0.9598, 0.4602, 0.7225], ["O", 0.5503, 0.4457, 0.8579], ["Nd", 0.9842, 0.5455, 0.6073], ["O", 0.1, 0.2706, 0.7236], ["Nd", 0.5746, 0.9605, 0.8354], ["O", 0.2469, 0.2591, 0.977], ["O", 0.1063, 0.5653, 0.6752], ["O", 0.6147, 0.545, 0.4295], ["O", 0.0497, 0.8468, 0.976], ["O", 0.2434, 0.0257, 0.6819], ["Nd", 0.7347, 0.5643, 0.822], ["O", 0.7172, 0.6403, 0.532], ["O", 0.3404, 0.8608, 0.8543], ["O", 0.3464, 0.4562, 0.4287], ["O", 0.4015, 0.1969, 0.7811], ["Nd", 0.9302, 0.1226, 0.8385], ["O", 0.418, 0.1344, 0.4302], ["Nd", 0.1341, 0.793, 0.6935], ["O", 0.8749, 0.1021, 0.6085], ["O", 0.573, 0.1859, 0.6756], ["O", 0.292, 0.756, 0.4298], ["O", 0.8579, 0.3397, 0.9522], ["Nd", 0.0163, 0.4628, 0.8952], ["Nd", 0.328, 0.4798, 0.6673], ["Nd", 0.4623, 0.9848, 0.6538], ["O", 0.2859, 0.8288, 0.7563], ["O", 0.6494, 0.0521, 0.9775], ["O", 0.4996, 0.4362, 0.6168], ["O", 0.1974, 0.3397, 0.6191], ["Nd", 0.8472, 0.8154, 0.9024], ["Nd", 0.8208, 0.8995, 0.749], ["O", 0.037, 0.987, 0.7878], ["O", 0.644, 0.8683, 0.6966], ["O", 0.7546, 0.9515, 0.5174], ["O", 0.7276, 0.0763, 0.7897], ["Nd", 0.3454, 0.3224, 0.8404], ["O", 0.0813, 0.3624, 0.4304], ["Nd", 0.8149, 0.8775, 0.6368], ["Nd", 0.8844, 0.133, 0.5322], ["O", 0.6266, 0.2609, 0.4522], ["Nd", 0.4305, 0.6513, 0.8896], ["O", 0.44, 0.4768, 0.5272], ["O", 0.3357, 0.9944, 0.975], ["O", 0.098, 0.6531, 0.5456], ["O", 0.3663, 0.7704, 0.9482], ["Nd", 0.0551, 0.1768, 0.6555], ["Nd", 0.5388, 0.9802, 0.5394], ["O", 0.455, 0.1496, 0.8778], ["O", 0.6481, 0.7642, 0.7858], ["Nd", 0.2503, 0.017, 0.8977], ["O", 0.8794, 0.2608, 0.4633], ["O", 0.8453, 0.3506, 0.8607], ["O", 0.9509, 0.9626, 0.6923], ["O", 0.3681, 0.7242, 0.6671], ["O", 0.6432, 0.7585, 0.8721], ["O", 0.5589, 0.8523, 0.4289], ["O", 0.2326, 0.5316, 0.8632], ["Nd", 0.4897, 0.7194, 0.7326], ["Nd", 0.6968, 0.4241, 0.5029], ["O", 0.043, 0.9629, 0.5296], ["O", 0.8797, 0.6033, 0.9468], ["O", 0.3528, 0.0553, 0.5876], ["O", 0.9622, 0.1186, 0.9759], ["O", 0.7592, 0.4307, 0.7629], ["Nd", 0.2186, 0.0835, 0.7503], ["O", 0.1452, 0.0453, 0.4285]]}, "definitions": "The barrier for holes is the channel's valence edge less the insulator's, and that for electrons is the insulator's conduction edge less the channel's. By our own rule, the glass's valence edge passes over one filled level for every 20 anions, which in oxides usually puts it 0.2 to 0.7 eV under the highest, and with nitrogen can put it further. Its conduction edge passes over up to as many empty levels that are spread over fewer than ten atoms.", "notes_on_the_results": {"caveats": ["Half or more of this design's stacks partly crystallised, so its mean barriers aren't those of a wholly amorphous insulator."]}, "run_times": ["r²SCAN and HSE06 on the channel's crystal in our DFT code (8 atoms): 9 s on 16 vCPUs (AMD EPYC).", "melt, quench and vibrations of the glass with PET-MAD, 6 runs (95 atoms): 1,860 to 2,078 s each on 4 vCPUs (AMD EPYC).", "r²SCAN relaxation of the glass in our DFT code, 6 runs (95 atoms): 143 to 691 s each on 16 vCPUs (AMD EPYC, Intel Xeon).", "levels of the glass in our DFT code, once with HSE06 and twice with dielectric-dependent PBE0, 6 runs (95 atoms): 255 to 420 s each on 16 vCPUs (AMD EPYC, Intel Xeon).", "melt and quench of the insulator on the channel with PET-MAD, 10 runs (225 atoms): 916 to 1,256 s each on 16 vCPUs (AMD EPYC).", "r²SCAN relaxation of the stack in our DFT code, 10 runs (225 atoms): 116 to 442 s each on 16 vCPUs (AMD EPYC, Intel Xeon)."]}